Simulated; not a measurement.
{"film": "amorphous In–Ga–Zn oxide (In:Ga:Zn = 5:1:6)", "defect": "one added O", "series": "Added O atoms in amorphous In–Ga–Zn oxide (In:Ga:Zn = 5:1:6), from site to site", "method": "Plane-wave PAW DFT in our DFT code, at the one k-point (¼, ¼, ¼) and at the film's own fixed lattice. r²SCAN found the structures, with the middle of a smooth cutoff at 330 eV in the searches and then at 540 eV. HSE06, DD-PBE0 and HISS are single points at those structures, at 510 eV. DD-PBE0 has 1/ε∞ = 0.256 of exact exchange, by the film's calculated ε∞, and HISS is a double range-separated hybrid. An even number of electrons was relaxed without spin, and then tested for a lower magnetic state in r²SCAN, but in the hybrids only at a peroxide's saddles with a narrow gap. \"HSE06, relaxed\" is no single point, but has each structure converged again in HSE06. At each charge DFT relaxed starting structures about the site. Where a first round of those gave a form of the wanted sort, with an even number of electrons, a learned potential proposed more. The lowest form of that sort was taken, which needn't be the lowest in the cell. Where hops were searched, it then settled, step by step, into any lower minimum that it reaches with its charge kept, either over less than 0.2 eV or, if that minimum is no hop away, by a way no higher than its lowest hop. The film wasn't annealed about it. At −2 the added O is an oxide ion like the rest, and is taken to be the one that is left over when all O are matched to the perfect film's sites by the least movement. At 0 two O are bonded, as a peroxide. The first starts lay within about 3.5 Å of the chosen O, and were followed wherever they relaxed to. The charge −1, which has one hole within 4.2 Å of the added O, was searched from their forms. A single hole counts as trapped if two atoms have at least 0.45 of its spin in r²SCAN, by Hirshfeld's moments. r²SCAN tends to spread a hole, and to distort the film too little about it. It may find none where a hybrid would, and the hybrids' single points may bind one too weakly. That, or a missed form, would make the correlation energy U too low. So a hole was also relaxed in HSE06 directly, with the metals pushed back from one O near the defect, and the spin set there. It began from r²SCAN's lowest minimum, or from the form with no hole, and r²SCAN's starts may include its result. In \"HSE06, relaxed\", levels and comparisons between sites take the lower of the two forms, unless that hole went over 4.2 Å away. Where it's over 0.1 eV the lower, those comparisons leave out the other methods' values that involve this charge, as a film's means always do. They leave out those values in every method where HSE06's hole didn't stay at the defect, and r²SCAN's lies over 0.2 eV above one that spread or went elsewhere. A formation energy has the Fermi level at the same method's conduction edge, counts O from ½O₂ at rest, and has Kumagai and Oba's correction for a charge's images. A level (q/q′) is the Fermi level at which those charges' lowest forms tie. Unless they say otherwise, levels are counted from the same method's conduction edge in the perfect cell, with its atoms at rest, so a positive one is in the band. The valence edge is that cell's highest filled level, and a level under it means that the holes would rather be in the band. Two charges' forms may lie at different places, and what is calculated from both then includes the energy of that move. The edges are from a 2×2×2 mesh through Γ. Electrons that spread over more than a quarter of the atoms are the band's, and give no value. Atoms' charges and spins, lengths and harmonic wavenumbers are r²SCAN's, the last with all but the defect's own atoms held. A free energy adds the ideal gases, those atoms' modes and an O₂'s spin states, less the chosen O's three modes for each O of the film that those atoms include or replace, and no other change in the film's vibrations or edges. To see whether the glass itself had relaxed, each of r²SCAN's forms was undone and relaxed, which can miss a gain. A form one hop away wasn't, and may include one. It's the end of a hop that was recorded, and others may end lower. In, Ga and Zn count as bonded to O, F or N within 2.65, 2.35 and 2.5 Å, and to Cl within 0.35 more. Two anions are bonded within 2.1 Å, or 2.3 with Cl. A metal's count of O leaves out an added O₂. Its bond to O is broken or made if it passes that length by 0.15 Å on both sides. Coordinates are in Å from the middle of the defect's anions, or from the O that has most of a lone hole, as are a form's distances to the chosen site and to other forms. The film's change leaves out any atom that is added or taken out, with its bonds.", "film's_making": "The film is modelled by 7 cubic, periodic and stoichiometric cells of 162 atoms, with no surface and no hydrogen of their own. A learned potential cooled each from a melt, at 10 K/ps from 1,900 to 700 K, at no pressure. 1 more of this film's cells was dropped for beginning to crystallise. r²SCAN relaxed the cells to zero pressure, though a cube keeps a shear stress of about 1 GPa, and aged them: it put a vacancy (neutral, and +2) or a proton at each O, or a hydride beside each metal atom, relaxed, undid that and relaxed again, and kept any form that was over 0.04 eV lower with no O–O or metal–metal bond. A wider search can still find lower ones. A sputtered or ALD film isn't made so, and its structure may differ.", "known_errors": "At 30 sites of ten such defects in three compositions, r²SCAN's search was repeated with up to twice the starts and other random shakes. Of their 55 forms, 51 kept their energy within 0.05 eV. The other four differed by 0.3 to 0.5 eV (20 to 35% of r²SCAN's mean gap), two each way, so a search can miss a lower form. In cells four times as large, relaxed again in r²SCAN at the lower cutoff and with no new search, 55 formation energies moved by 0.13 eV, and 39 levels by 0.12 (root mean squares; both about 9% of that gap). Those of charged added O, of two holes and of two trapped electrons moved by up to 0.5. At the same structures, 16 r²SCAN levels differed in VASP by 0.04 eV, and 47 formation energies by 0.08 (root mean squares; 3 and 6% of that gap). From each method's conduction edge, 27 two-electron levels of added O, and of N, F or Cl in an O's place, lay on average 0.60 eV higher in r²SCAN than in the RPA with G₀W₀'s edge, and 0.42 higher in HSE06 (20 and 14% of G₀W₀'s gap). DD-PBE0's and HISS's differed from the RPA's by 2 and 4% of it (root mean squares).", "lab_check": "No energy or level of this defect in an amorphous film was compared with a measurement, so those and their trends with composition are unchecked. We found no sound measured energy of a peroxide of In, Ga or Zn. In crystals, the enthalpies of making Li₂O₂, SrO₂ and BaO₂ from their metals' oxides and O₂ were compared with measured ones, at 298 K and with r²SCAN's harmonic modes. HSE06's were too high by 0.29 eV for each added O (a root mean square; 49% of their size), which misses our bar of 0.2 eV, DD-PBE0's by 49%, HISS's by 41% and r²SCAN's by 27%. HSE06's changes between metals were off by 17% of the measured changes, within our bar of 50%. HSE06's gap of amorphous InGaZnO₄ is 21% under measured ones, and DD-PBE0's and HISS's are 8 to 9% over.", "cell": {"atoms": "In30 Ga6 Zn36 O90", "side_Å": 12.66, "film's_density_g/cm³": 6.14}, "site": "cell 1, site 137, an O that was chosen at random, apart from its cell's others", "cell's_gap_eV": {"r²SCAN": 1.02, "HSE06": 2.11, "DD-PBE0": 2.85, "HISS": 3.02, "HSE06, relaxed": 2.17}, "calculated_static_permittivity_in_the_correction": 13.6, "charges": [{"charge": "0", "starting_structures": "48", "it_is": "a peroxide ion", "bonds": ["O–O at 1.493 Å"], "its_anions": [{"atom": "O", "its_metals_(and_how_many_O_each_has)": "Zn at 2.15 Å (5 O), In at 2.26 Å (6 O), Zn at 2.45 Å (5 O)", "Bader_charge_e": -0.72}, {"atom": "O", "its_metals_(and_how_many_O_each_has)": "Zn at 2.01 Å (5 O), In at 2.23 Å (6 O), Ga at 2.32 Å (5 O)", "Bader_charge_e": -0.74}], "from_the_chosen_site_Å": 3.37, "film's_change": {"furthest_move": "Zn by 0.54 Å", "move_over_0.5_Å": "1 Zn and 1 O", "bonds_broken": "1 In–O, 1 Ga–O and 1 Zn–O", "bonds_made": "2 Zn–O"}, "atoms_within_3.5_Å_xyz": "O -0.07 -0.70 0.24; O 0.07 0.70 -0.24; Zn 1.78 0.79 0.81; Zn -1.73 -0.78 1.61; In -0.35 0.54 -2.43; In 1.36 -2.07 -0.85; Ga -1.88 1.90 0.10; O -1.75 1.17 1.78; O 1.48 -0.65 -2.39; O -2.35 0.90 -1.46; O 2.99 -0.46 0.04; O 1.48 0.31 2.71; Zn 0.92 -1.64 2.61; O -0.85 -2.41 2.20; O -0.89 3.19 -0.68; O -2.88 -1.78 0.40; O 1.93 2.74 0.77; Zn -0.39 1.18 3.22; O 1.97 -2.59 1.25; O -1.52 -1.20 -2.90; O -0.36 -3.32 -1.06", "its_own_atoms'_wavenumbers_cm⁻¹": [865, 442, 419, 326, 245, 187], "formation_energy_eV": {"r²SCAN": 0.58, "HSE06": 0.77, "DD-PBE0": 0.76, "HISS": 0.64, "HSE06, relaxed": 0.77}, "to_add_for_a_free_energy_eV": {"against": "0.2 bar of O₂"}}, {"charge": "−1", "starting_structures": "8", "its_anions": [{"atom": "O", "its_metals_(and_how_many_O_each_has)": "Zn at 1.96 Å (5 O), In at 2.14 Å (6 O), In at 2.22 Å (5 O), Ga at 2.34 Å (5 O)", "Bader_charge_e": -1.13, "spin": 0.32}], "atoms_with_at_least_0.1_of_the_hole's_spin": [{"atom": "O", "its_metals_(and_how_many_O_each_has)": "Zn at 1.96 Å (5 O), In at 2.14 Å (6 O), In at 2.22 Å (5 O), Ga at 2.34 Å (5 O)", "Bader_charge_e": -1.13, "spin": 0.32, "is_the_defect's_own_atom": true}, {"atom": "O", "its_metals_(and_how_many_O_each_has)": "Zn at 1.98 Å (5 O), Zn at 2.03 Å (4 O), In at 2.11 Å (5 O)", "Bader_charge_e": -1.17, "spin": 0.2, "from_the_first_Å": 2.65, "is_the_defect's_own_atom": false}, {"atom": "Zn", "Bader_charge_e": 1.39, "spin": 0.12, "from_the_first_Å": 1.96, "is_the_defect's_own_atom": false}, {"atom": "O", "its_metals_(and_how_many_O_each_has)": "Ga at 1.84 Å (5 O), Zn at 1.93 Å (5 O), Zn at 1.96 Å (5 O)", "Bader_charge_e": -1.23, "spin": 0.1, "from_the_first_Å": 2.58, "is_the_defect's_own_atom": false}], "from_the_chosen_site_Å": 6.34, "film's_change": {"furthest_move": "O by 0.75 Å", "move_over_0.5_Å": "2 O", "bonds_broken": "2 In–O", "bonds_made": "1 In–O and 2 Zn–O"}, "atoms_within_3.5_Å_xyz": "O 0.00 0.00 0.00; Zn -1.34 -0.58 1.30; In 0.08 -1.15 -1.81; In 1.82 -0.96 0.82; Ga 0.59 1.85 1.30; O -0.73 1.01 2.27; O 2.25 -0.68 -1.19; O 0.27 -1.70 2.01; O -2.48 -0.89 -0.29; O -0.46 0.69 -2.60; O 0.51 2.71 -0.39; O 2.36 1.12 1.06; In -1.40 2.11 -1.47; In 2.21 1.67 -1.27; O 0.38 -3.12 -0.72; O -2.58 2.14 0.22", "formation_energy_eV": {"r²SCAN": 0.47, "HSE06": 1.0, "DD-PBE0": 0.7, "HISS": 0.8, "HSE06, relaxed": 0.9}, "of_which_the_images'_correction_in_r²SCAN_eV": 0.11, "the_hole_as_it_relaxed_in_HSE06_directly,_with_that_method's_lengths_and_spins": {"its_anions": [{"atom": "O", "its_metals_(and_how_many_O_each_has)": "Zn at 2.00 Å (5 O), In at 2.08 Å (6 O), In at 2.26 Å (5 O)", "spin": 0.39}], "atoms_with_at_least_0.1_of_the_hole's_spin": [{"atom": "O", "its_metals_(and_how_many_O_each_has)": "Zn at 2.05 Å (4 O), Zn at 2.10 Å (5 O), In at 2.17 Å (5 O)", "spin": 0.45, "is_the_defect's_own_atom": false}, {"atom": "O", "its_metals_(and_how_many_O_each_has)": "Zn at 2.00 Å (5 O), In at 2.08 Å (6 O), In at 2.26 Å (5 O)", "spin": 0.39, "from_the_first_Å": 2.42, "is_the_defect's_own_atom": true}], "from_the_chosen_site_Å": 6.49, "from_the_other_charges'_forms_Å": {"0": 7.3, "−2": 0.5}, "film's_change": {"furthest_move": "O by 0.73 Å", "move_over_0.5_Å": "2 O and 1 In", "bonds_broken": "2 In–O and 1 Ga–O", "bonds_made": "2 Zn–O"}, "formation_energy_eV": {"HSE06, relaxed": 0.9}}}, {"charge": "−2", "starting_structures": "48", "it_is": "an oxide ion", "its_anions": [{"atom": "O", "its_metals_(and_how_many_O_each_has)": "Ga at 2.13 Å (5 O), Zn at 2.15 Å (5 O), In at 2.15 Å (6 O), In at 2.17 Å (5 O)", "Bader_charge_e": -1.32}], "from_the_chosen_site_Å": 6.28, "film's_change": {"furthest_move": "O by 0.70 Å", "move_over_0.5_Å": "3 O, 1 In and 1 Zn", "bonds_broken": "2 In–O and 1 Ga–O", "bonds_made": "1 In–O and 2 Zn–O"}, "atoms_within_3.5_Å_xyz": "O 0.00 0.00 0.00; Ga 0.38 1.64 1.30; Zn -1.47 -0.75 1.37; In -0.12 -1.31 -1.70; In 1.65 -1.11 0.87; O 2.14 -0.95 -1.13; O -0.88 0.84 2.37; O 0.32 2.66 -0.33; O 2.24 1.01 1.12; In 1.99 1.40 -1.17; O -0.78 0.44 -2.60; O 0.11 -1.88 2.04; O -2.59 -1.12 -0.23; In -1.59 1.90 -1.42; O -2.75 1.92 0.28; O 0.18 -3.31 -0.65", "its_own_atoms'_wavenumbers_cm⁻¹": [480, 431, 332], "highest_filled_Kohn–Sham_level,_where_it's_over_the_valence_edge_and_lies_at_the_defect,_from_the_conduction_edge_eV": {"r²SCAN": -0.5, "HSE06": -1.56, "DD-PBE0": -2.3, "HISS": -2.45, "HSE06, relaxed": -1.61}, "formation_energy_eV": {"r²SCAN": -0.02, "HSE06": -0.07, "DD-PBE0": -0.73, "HISS": -0.88, "HSE06, relaxed": -0.13}, "of_which_the_images'_correction_in_r²SCAN_eV": 0.39, "to_add_for_a_free_energy_eV": {"against": "0.2 bar of O₂", "100 °C": 0.38}}], "between_the_charges'_forms_in_r²SCAN_Å": {"0 and −1": 7.4, "0 and −2": 7.5, "−1 and −2": 0.3}, "levels_from_the_conduction_edge_eV": {"(0/−2)": {"r²SCAN": -0.3, "HSE06": -0.42, "DD-PBE0": -0.74, "HISS": -0.76, "HSE06, relaxed": -0.45}, "(0/−1)": {"r²SCAN": -0.11, "HSE06": 0.23, "DD-PBE0": -0.06, "HISS": 0.16, "HSE06, relaxed": 0.13}, "(−1/−2)": {"r²SCAN": -0.49, "HSE06": -1.08, "DD-PBE0": -1.43, "HISS": -1.68, "HSE06, relaxed": -1.03}}, "those_levels_over_the_valence_edge_eV": {"(0/−2)": {"r²SCAN": 0.72, "HSE06": 1.68, "DD-PBE0": 2.11, "HISS": 2.26, "HSE06, relaxed": 1.72}, "(0/−1)": {"r²SCAN": 0.91, "HSE06": 2.34, "DD-PBE0": 2.79, "HISS": 3.18, "HSE06, relaxed": 2.3}, "(−1/−2)": {"r²SCAN": 0.53, "HSE06": 1.03, "DD-PBE0": 1.43, "HISS": 1.34, "HSE06, relaxed": 1.14}}, "correlation_energy_U,_the_second_electron's_level_less_the_first's_eV": {"r²SCAN": -0.37, "HSE06": -1.31, "DD-PBE0": -1.36, "HISS": -1.84, "HSE06, relaxed": -1.16}, "stablest_of_these_charges_at_the_conduction_edge,_before_any_hop": {"r²SCAN": "−2", "HSE06": "−2", "DD-PBE0": "−2", "HISS": "−2", "HSE06, relaxed": "−2"}, "those_methods_agree_on_it": true, "notes": ["At charge −1, the film doesn't go back once the defect is undone, but in r²SCAN stays 0.07 eV over where it began."], "note_on_the_runs": "A run of rough relaxations has up to four, with the time of all and the steps of the longest.", "run_times": ["rough r²SCAN relaxations of a search, in our DFT code, 38 runs (162 to 163 atoms): 104 to 1,326 s each on 4 vCPUs (AMD EPYC, Intel Xeon).", "relaxations with a learned potential, and not DFT, 2 runs (163 atoms): 6 to 7 s each on one shared H100.", "r²SCAN relaxation and single point, in our DFT code, 4 runs (162 to 163 atoms): 141 to 391 s each on 8 vCPUs (AMD EPYC, Intel Xeon).", "single points in HSE06, DD-PBE0, HISS, with the search for lower states, in our DFT code, 3 runs (163 atoms): 42 to 121 s each on one H100.", "HSE06 relaxation and single point, in our DFT code, 4 runs (163 atoms): 24 to 69 s each on one H100.", "r²SCAN force constants by finite differences, in our DFT code, 3 runs (162 to 163 atoms): 251 to 1,268 s each on 8 vCPUs (AMD EPYC, Intel Xeon).", "the molecule O₂ in each method, in our DFT code (2 atoms): 66 s on one H200.", "rough r²SCAN relaxations of a search, in our DFT code (162 atoms): 39 s on 8 vCPUs (AMD EPYC).", "r²SCAN relaxation and single point, in our DFT code (162 atoms): 11 s on one H100.", "single points in HSE06, DD-PBE0, HISS, with the search for lower states, in our DFT code (162 atoms): 40 s on one H200.", "HSE06 relaxation and single point, in our DFT code (162 atoms): 21 s on one H200.", "single points in r²SCAN, HSE06, DD-PBE0, HISS, with the search for lower states, in our DFT code (162 atoms): 117 s on one H200.", "single points in HSE06, with the search for lower states, in our DFT code (162 atoms): 35 s on one H200."]}